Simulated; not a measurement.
{"formula": "InAlSe3", "space_group": "P6_1", "property": "refractive index and optical absorption", "method": {"name": "r²SCAN+rVV10 by independent particles, moved to HSE06's gap, without excitons, local fields, phonons or spin–orbit coupling", "program": "dft", "known_error": "In our tests on 54 crystals with direct gaps over 1.2 eV, it missed the refractive index measured below the gap by 3% on average, while Abbe numbers were about a quarter too high, and absorption near the edge was often only half the measured."}, "notes": ["The onsets share the error of HSE06's gap. In our tests on 150 semiconductors to which it gave 1 to 4 eV, HSE06 missed the measured gap by 0.3 eV on average, and was up to about 1 eV too narrow in ionic ones.", "The remaining notes are on the crystal's structure and ground state.", "The gap in r²SCAN+rVV10 is typically 20 to 30% too narrow, by our tests."], "structure": {"cell": {"a": 7.008, "c": 18.724}, "sites": [["In", "6a", 0.0043, 0.3356, 0], ["Al", "6a", 0.0166, 0.3305, 0.6376], ["Se", "6a", 0.0129, 0.7193, 0.0093], ["Se", "6a", 0.0243, 0.6469, 0.3495], ["Se", "6a", 0.0455, 0.3678, 0.1519]], "relaxed_in": "r²SCAN+rVV10", "starting_structure": "a calculated one from the Materials Project"}, "values": {"refractive_index_at_long_wavelengths": 2.52, "electronic_permittivity": 6.33, "refractive_index_at_589_nm": 2.71, "refractive_index_at_589_nm_by_polarisation": {"across c": 2.72, "along c": 2.69}, "birefringence_at_long_wavelengths": 0.019, "birefringence_at_589_nm": 0.029, "abbe_number": null, "onset_of_direct_absorption_at_1_per_μm_eV": 2.82, "onset_above_band_gap_eV": 0.19, "onset_of_direct_absorption_at_10_per_μm_eV": 3.23, "direct_absorption_at_589_nm_per_μm": 0, "efficiency_of_an_ideal_solar_cell_0.5_μm_thick_by_direct_absorption_percent": 6.8}, "ground_state": {"method": "r²SCAN+rVV10", "program": "dft", "energy_above_hull_meV_per_atom": 0, "magnetic_order": "none"}, "notes_on_the_results": {"notes": ["Every transition is moved up by 0.46 eV, which makes the least direct gap 2.72 eV, as in HSE06. The band gap in HSE06 is 2.63 eV, and without phonons nothing is absorbed between the two.", "The transition across r²SCAN+rVV10's least direct gap, at Γ, is allowed: its Kane energy 2|p|²/m is 1.78 eV, as a mean over polarisations (0.00 across c and 5.4 along c). Another strong transition lies only 0.11 eV higher, and isn't counted.", "Some polarisation reaches 1 per μm at 2.74 eV, and at 2.83 eV all of them do, a spread of 0.09 eV. By axis, it is first reached at 2.83 eV across c and 2.74 eV along c.", "Up to 10 eV, the mean ε₂, smoothed by 0.1 eV, has peaks of 6.7 at 4.2 eV and 10 at 5.9 eV.", "The mean index rises by 0.1922 from 656 to 486 nm, for an Abbe number of 8.9, which doesn't count, since the crystal absorbs at or near those wavelengths.", "Sunlight (AM1.5G) offers 4.7 mA/cm² above the band gap of 2.63 eV, of which a film 500 nm thick on a mirror, with no reflection at its front, absorbs 3.2 by direct transitions. With only the radiative loss of a perfect absorber with that gap, a film's efficiency would be 6.8%."]}, "run_times": {"this_property": ["HSE06 single point with band energies (30 atoms, 18 k-points, bands at 3 k-points): 1.7 min on 32 vCPUs (AMD EPYC).", "r²SCAN+rVV10 single point with independent-particle optics (30 atoms, 32 k-points, 335 bands, k·p interpolation between the k-points): 73 s on 16 vCPUs (AMD EPYC).", "r²SCAN+rVV10 single point with independent-particle optics (30 atoms, 32 k-points, 1 k-point for the optics, 53 empty bands): 39 s on 16 vCPUs (AMD EPYC).", "Together these used 84 vCPU-minutes."]}}